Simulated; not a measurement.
{"formula": "Pd2IrTe4", "space_group": "C2/m", "property": "Mössbauer parameters", "of": {"nucleus": "193Ir"}, "method": {"name": "r²SCAN", "program": "dft", "known_error": "These runs use's own PAW data, which differ from the ground state's."}, "notes": ["Spin–orbit coupling is left out, which can move the gradients at and beside Ir and Te. In our tests it moved some heavy elements' by next to nothing, and Bi's in Bi₂Se₃ by over half."], "structure": {"cell": {"a": 12.983, "b": 4.121, "c": 6.893, "beta": 119.02}, "sites": [["Pd", "4i", 0.2685, 0, 0.2959], ["Ir", "2a", 0, 0, 0], ["Te", "4i", 0.1093, 0, 0.4471], ["Te", "4i", 0.3689, 0, 0.0183]], "relaxed_in": "r²SCAN", "starting_structure": "a calculated one from the Alexandria database"}, "values": {"sites": {"Ir": {"isomer_shift_mm_per_s": -1.15, "quadrupole_splitting_mm_per_s": -0.55, "Vzz_1e21_V_per_m2": -3.39, "asymmetry": 0.61, "Vzz_axis": "along b"}}}, "ground_state": {"method": "r²SCAN", "program": "dft", "energy_above_hull_meV_per_atom": 91, "magnetic_order": "none"}, "notes_on_the_results": {"notes": ["The parameters are for atoms at rest. Velocities are for the γ ray of 73 keV. The splitting has the sign of eQVzz, for the ground level's tabulated quadrupole moment Q of +751 mb (Stone, IAEA, INDC(NDS)-0833, 2021).", "By Löwdin's projections in the DFT code, Ir's d orbitals hold 8.18 electrons, and dxy + dx²−y² − (dxz + dyz)/2 − dz² is +0.03, with z along the axis of Vzz. These counts move charge from anions to cations, so they compare only between sites with like neighbours, and to about 0.03 electron. A positive imbalance makes Vzz more positive, but uneven p orbitals, which aren't counted, often outweigh it.", "The isomer shift is against Ir metal, from the density at the nucleus by a straight line that is fitted to the measured shifts of 7 sites. So few sites make the known error itself unsure, and five of them are complex ions, which we calculated in salts of our own choice."]}, "run_times": {"this_property": ["r²SCAN single point with electric field gradients (7 atoms, 2,400 k-points): 44 s on 16 vCPUs (Intel Xeon).", "r²SCAN single point with electric field gradients on a coarser k-mesh as a check (7 atoms, 1,323 k-points): 2.4 min on 4 vCPUs (Intel Xeon).", "r²SCAN single point (7 atoms, 560 k-points): 11 s on 16 vCPUs (AMD EPYC).", "Together these used 24 vCPU-minutes."]}}